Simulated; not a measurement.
{"formula": "UOF4", "space_group": "R3m", "property": "Seebeck coefficient against doping and temperature", "of": {"carriers": "holes"}, "method": {"name": "Boltzmann equation at a constant relaxation time, on HSE06's bands with spin–orbit coupling, as our own script fitted them to its levels and r²SCAN's", "program": "The DFT code and BoltzTraP2 26.3.1", "known_error": "In our only tests with gaps over 1 eV in r²SCAN, on three oxides and TiCoSb, whose gaps reach 2.2 eV, it fell short of all 14 measured coefficients, typically by a third."}, "notes": ["BoltzTraP2 interpolated the bands from 26 k-points that symmetry leaves distinct, and misses further points near the edges by about 2 meV.", "Each mass is that of one parabolic band with as many holes and the same conductivity or Seebeck coefficient.", "The values without an axis are for grains of all orientations side by side.", "While one sign of carrier conducts, the coefficient depends on how the relaxation time changes with energy, and not on its length. The second set of values has scattering in proportion to the density of states, which in doped crystals missed measurements by more, nearly always falling short, and sometimes had the wrong sign.", "Doping only moves the Fermi level in the static crystal's bands, which is crude at 10²¹ per cm³. Phonon drag and polarons are left out, and whether the crystal can be so doped or so heated isn't calculated.", "The remaining notes are on the crystal's structure and ground state.", "Where empty 5f levels set the gap, that in r²SCAN can be far narrower than a hybrid functional's, and we haven't tested it against measurement.", "With spin–orbit coupling a gap in r²SCAN is usually too narrow, so it needn't be nearer the real one than the gap without."], "caution": "Some of these results are doubtful; see the notes after them.", "structure": {"cell": {"a": 13.348, "c": 5.68}, "sites": [["U", "9b", 0.1379, 0.8621, 0], ["O", "9b", 0.196, 0.804, 0.2012], ["F", "9b", 0.0748, 0.9252, 0.7718], ["F", "9b", 0.0774, 0.9226, 0.261], ["F", "18c", 0.0912, 0.3801, 0.7485]], "relaxed_in": "r²SCAN", "starting_structure": "a measured one from the Crystallography Open Database"}, "values": {"net_doping_per_cm3": [1e+18, 1e+19, 1e+20, 1e+21], "seebeck_coefficient_microvolt_per_K": {"300 K": [811, 612, 414, 214], "600 K": [845, 647, 448, 248], "900 K": [865, 667, 468, 268]}, "seebeck_coefficient_with_scattering_by_density_of_states_microvolt_per_K": {"300 K": [800, 602, 404, 207], "600 K": [851, 653, 454, 256], "900 K": [890, 692, 494, 296]}, "seebeck_coefficient_by_axis_microvolt_per_K": {"a": {"300 K": [817, 619, 420, 218], "600 K": [848, 649, 451, 250], "900 K": [872, 674, 475, 276]}, "c": {"300 K": [804, 606, 408, 210], "600 K": [842, 644, 445, 245], "900 K": [858, 660, 461, 261]}}, "conductivity_over_relaxation_time_1e18_per_ohm_m_s": {"300 K": [0.0012, 0.012, 0.12, 1.1], "600 K": [0.00083, 0.0083, 0.083, 0.79], "900 K": [0.00064, 0.0064, 0.063, 0.61]}, "conductivity_over_relaxation_time_by_axis_1e18_per_ohm_m_s": {"a": {"300 K": [0.00087, 0.0087, 0.087, 0.85], "600 K": [0.00062, 0.0062, 0.062, 0.59], "900 K": [0.00049, 0.0049, 0.048, 0.47]}, "c": {"300 K": [0.0018, 0.018, 0.18, 1.7], "600 K": [0.0012, 0.012, 0.12, 1.2], "900 K": [0.00093, 0.0093, 0.093, 0.89]}}, "fermi_level_below_the_valence_band_top_eV": {"300 K": [-0.2, -0.14, -0.08, -0.01], "600 K": [-0.43, -0.31, -0.19, -0.07], "900 K": [-0.68, -0.5, -0.32, -0.14]}, "conductivity_mass_in_electron_masses": {"300 K": [24, 24, 24, 25], "600 K": [34, 34, 34, 36], "900 K": [44, 44, 45, 46]}, "seebeck_mass_in_electron_masses": {"300 K": [12, 12, 12, 11], "600 K": [7.6, 7.6, 7.6, 7.2], "900 K": [5.9, 5.9, 5.9, 5.7]}, "highest_power_factor_over_relaxation_time_1e10_W_per_m_K2_s": {"300 K": 5.2, "600 K": 4.8, "900 K": 4.4}, "doping_at_that_power_factor_per_cm3": {"300 K": 1e+21, "600 K": 1e+21, "900 K": 1e+21}, "seebeck_coefficient_at_that_power_factor_microvolt_per_K": {"300 K": 214, "600 K": 248, "900 K": 268}, "gap_of_these_bands_eV": 4.29}, "ground_state": {"method": "r²SCAN", "program": "dft", "energy_above_hull_meV_per_atom": 27, "magnetic_order": "none"}, "notes_on_the_results": {"notes": ["The holes are so heavy that they may hop rather than move in bands, which the calculation assumes.", "The bands are r²SCAN's, corrected by a fit to HSE06's own levels at 26 k-points. Near the edges the fit misses a point that is left out of it by about 9 meV, on average.", "The bands have a gap of 4.29 eV, against a gap of 2.43 eV in r²SCAN with spin–orbit coupling. HSE06 places f bands only roughly, so these results would be unreliable if the narrow f bands of U lay near a band edge, which this calculation doesn't tell.", "Within 0.3 eV of their top, the valence bands have maxima at the zone-boundary point k = (0, 1, 0.5) (one valley, shared by 2 bands), at a point near k = (0, 0, 0.33) (one valley, in one spin–orbit branch, 0.12 eV lower), at a point near k = (0, 0, 0.29) (2 valleys, in one spin–orbit branch, 0.12 eV lower) and at the zone-boundary point k = (0, 1, 0.5) (one valley, 0.29 eV lower). Here k is in the reciprocal axes of the conventional cell. Near the valence band's top the fit misses one of HSE06's own levels by 30 meV, so a valley there may be only the fit's, and the holes' masses and coefficients may be well off. Valleys with a barrier of under 15 meV between them count as one. Where the coupling parts the spins, a valley that is named for a point may lie beside it.", "The highest power factor is sought among the dopings of 10¹⁷ to 10²¹ per cm³ that give the coefficient the carriers' own sign, and leave the Fermi level within 0.5 eV of the gap. At 300, 600 and 900 K it is still rising at one of those limits."]}, "run_times": {"this_property": ["r²SCAN+SOC single point with band energies, 4 runs (18 atoms, 36 k-points): from 9 s (bands at 6 k-points) to 21 s (bands at 36 k-points) on 16 vCPUs (AMD EPYC), summing to 56 s.", "Gaussian-process model of a hybrid's correction to the bands, 3 runs: 1 to 2 s each on 4 vCPUs (AMD EPYC), summing to 4 s.", "HSE06+SOC single point with band energies, 3 runs (18 atoms, 3×3×3 k-mesh, light settings): from 3.0 min (bands at 2 k-points) to 12 min (bands at 9 k-points) on 32 vCPUs (Intel Xeon), summing to 27 min.", "BoltzTraP2, band interpolation and Boltzmann transport (18 atoms, 40 bands, 26 irreducible k-points): 10 s on 4 vCPUs (AMD EPYC).", "BoltzTraP2, band interpolation and search for valleys (18 atoms, 40 bands, 26 irreducible k-points): 4 s on 4 vCPUs (AMD EPYC).", "Together these used 15 vCPU-hours."]}}